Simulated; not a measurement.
{"formula": "CoNiRh4", "space_group": "C2/m", "property": "plasma frequency and Fermi velocity", "method": {"name": "r²SCAN", "program": "The DFT code and BoltzTraP2 26.3.1", "known_error": "In our tests on 28 metals, its plasma frequencies missed the measured ones by 13% in the median and were mostly too high, most of all in the magnets Fe and FeSn, at 1.7 and 2.6 times the measured."}, "notes": ["BoltzTraP2 interpolated the bands from 10521 irreducible k-points. The sums over the Fermi surface are at 300 K, without spin–orbit coupling. The plasma frequency is Drude's, unscreened. All electrons are taken to have one mean free path λ, which isn't calculated. Correlations that make electrons heavier are left out.", "These are the figures of the magnetic order that is given, and can change much with that order.", "The remaining notes are on the crystal's structure and ground state.", "r²SCAN puts the magnetic metals Cr, Fe and Co too low in energy beside many of their compounds, so one that has been made can seem unstable, most of all where that element is among its competing phases.", "r²SCAN can give a metal moments that are too large, or that the real one lacks, and can choose the wrong order."], "caution": "The crystal's structure or ground state is in some doubt; see the notes after the results.", "structure": {"cell": {"a": 8.382, "b": 3.66, "c": 5.343, "beta": 108.71}, "sites": [["Co", "2a", 0, 0, 0], ["Ni", "2c", 0, 0, 0.5], ["Rh", "4i", 0.337, 0, 0.169], ["Rh", "4i", 0.3377, 0, 0.669]], "relaxed_in": "r²SCAN", "starting_structure": "a calculated one from the Alexandria database"}, "values": {"plasma_frequency_eV": 3.23, "rms_fermi_velocity_1e5_m_per_s": 2.0, "resistivity_times_mean_free_path_1e-16_ohm_m2": 10.8, "lowest_plasma_frequency_eV": 2.19, "highest_plasma_frequency_eV": 4.19, "resistivity_times_mean_free_path_along_best_axis_1e-16_ohm_m2": 6.95, "resistivity_times_mean_free_path_along_worst_axis_1e-16_ohm_m2": 21.7}, "ground_state": {"method": "r²SCAN", "program": "dft", "energy_above_hull_meV_per_atom": 58, "magnetic_order": "antiferromagnetic"}, "notes_on_the_results": {"notes": ["The plasma frequency is 4.19 eV along c, 2.99 along b and 2.19 normal to the bc plane, with a root mean square of 3.23. On their own k-mesh, these sums have 1.29 states per eV and atom at the Fermi level.", "The resistivity times λ is 6.95 × 10⁻¹⁶ Ω m² along c, 11.3 along b and 21.7 normal to the bc plane, with a harmonic mean of 10.8.", "The remaining notes are on the crystal's structure and ground state.", "In its magnetic order, a distortion shifts atoms by up to 0.01 Å, which is averaged out in the structure that is given.", "The ground state leaves out spin–orbit coupling, which is strong on Rh, and can change or remove the moments, and with them the order and any gap."]}, "run_times": {"this_property": ["r²SCAN single point with band energies, 94 runs (24 atoms, 360 k-points, spin-polarised): from 88 s to 6.4 min (both of those: bands at 198 k-points) on 16 vCPUs, summing to 5.8 h.", "BoltzTraP2, band interpolation and Boltzmann transport, 4 runs (24 atoms): from 6 s (50 bands, 70 irreducible k-points) to 18 s (50 bands, 1,339 irreducible k-points) on 4 vCPUs (Intel Xeon), summing to 39 s.", "BoltzTraP2, band interpolation and Boltzmann transport, 2 runs (24 atoms, 50 bands): 39 s (3,719 irreducible k-points) and 5.6 min (10,521 irreducible k-points) on 32 vCPUs.", "Together these used 96 vCPU-hours."]}}